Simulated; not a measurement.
{"formula": "BaGe(AsO4)2", "space_group": "C2/m", "property": "large polarons", "method": {"name": "r²SCAN, by Fröhlich's model and Feynman's solution of it, from the band masses, the Born charges and the vibrations at Γ", "program": "dft", "known_error": "In our tests on six simple semiconductors and halides, the electrons' coupling lay within 20% of the value that follows from measurements in five (listed by Devreese, arXiv:cond-mat/0004497) and was half of it in CuCl (whose measured phonon we took from memory), and holes, edges of d or f bands and compounds of Pb, Bi or Po weren't tested."}, "notes": ["Spin–orbit coupling is left out. Where an edge is made of the levels of As, other than s levels, it can change that carrier's mass severalfold, and the other values change with the mass.", "Masses are in electron masses, at the polar phonons' energy from each band edge, and α is the Fröhlich coupling. The model leaves out short-range forces, which can trap a carrier whatever its α.", "Here k is in the reciprocal vectors of the cell that is given.", "The remaining notes are on the crystal's structure and ground state.", "The gap in r²SCAN is typically 20 to 30% too narrow, by our tests."], "caution": "Some of these results are doubtful; see the notes after them.", "values": {"electron_frohlich_coupling": 2.7, "electron_polaron_binding_meV": 135, "electron_polaron_mass_m_e": 0.82, "hole_frohlich_coupling": 6.81, "hole_polaron_binding_meV": null, "hole_polaron_mass_m_e": null, "mean_longitudinal_polar_phonon_meV": 48}, "structure": {"cell": {"a": 8.107, "b": 5.324, "c": 7.814, "beta": 94.98}, "sites": [["Ba", "2a", 0, 0, 0], ["Ge", "2c", 0, 0, 0.5], ["As", "4i", 0.3712, 0, 0.6936], ["O", "4i", 0.2284, 0, 0.5246], ["O", "4i", 0.3149, 0, 0.8929], ["O", "8j", 0.0047, 0.2426, 0.3223]], "relaxed_in": "r²SCAN", "starting_structure": "a calculated one from the Materials Project"}, "ground_state": {"method": "r²SCAN", "program": "dft", "energy_above_hull_meV_per_atom": 0, "magnetic_order": "none"}, "notes_on_the_results": {"notes": ["ε∞ is 3.11 and ε₀ is 10.0, and 1/ε∞ − 1/ε₀, as a mean over directions, is 0.218. The longitudinal polar modes that screen most lie between 10 and 116 meV. One mean stands for them only roughly.", "Electrons, at Γ: the conductivity mass is 0.47, and α uses ⟨√m⟩² = 0.47. Summed over the polar modes, α is 2.70, and with a mean phonon of 48 meV the length √(ħ/2mω) is 12.9 Å. The polaron is bound by 135 meV, and its mass is 0.82.", "Holes, at the zone-boundary point k = (1, 0, 0): the conductivity mass is 2.4, and α uses ⟨√m⟩² = 3.1. Summed over the polar modes, α is 6.81, and with a mean phonon of 48 meV the length √(ħ/2mω) is 5.1 Å. The polaron is bound by 380 meV, and its mass is 130. With the band's anisotropy, the coupling is taken to add to the polaron's mass as α = 8.74 would in a round band. By direction and band, the masses run from about 1.4 to 22 or more, so one mass stands for them only roughly. The polaron's binding and mass count as no value, since so strongly coupled a carrier may well trap itself and hop, which a large polaron's model doesn't describe."]}, "run_times": {"this_property": ["r²SCAN DFPT Γ-point phonons, permittivity and Born charges with their ground state (12 atoms, 63 k-points, further k-points of its own for the field's response): 18 s on 16 vCPUs (AMD EPYC).", "r²SCAN single point with band energies, 2 runs (12 atoms, 63 k-points, bands at 105 k-points): 7 to 8 s each on 16 vCPUs.", "r²SCAN single point with band energies, 3 runs (12 atoms, 63 k-points): from 5 s (bands at 11 k-points) to 10 s (bands at 20 k-points) on 4 vCPUs, summing to 24 s.", "Together these used 10 vCPU-minutes."]}}